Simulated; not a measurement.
{"material": "amorphous Sb₂₄Ge₁₈S₅₈", "family": "selector and phase-change alloys", "design": {"base": "S", "second": "Sb", "second_percent": 24, "third": "Ge", "third_percent": 18, "fourth": null, "fourth_percent": 0}, "nominal_atomic_percent": {"Ge": 18.0, "S": 58.0, "Sb": 24.0}, "method": "A learned potential (a NEP) cooled 6 melts of about 100 atoms (starting temperature 1200 K) at 0.7 K/ps, under 0.3 GPa, and another, PET-MAD, annealed them. r²SCAN+rVV10 then relaxed each glass's atoms and volume at 0 K. The melts were cooled under a load, which was chosen to bring six trial glasses near their measured densities. So fast a quench leaves more disorder than a real glass has, and the composition may really crystallise or unmix. VASP then calculated the cells in r²SCAN+rVV10 at one k-point, without spin. A learned potential proposes how the ions follow a strain or a field, and directions in which it slides are pinned. That can leave one cell's modulus a fifth too high. The moduli are Voigt's averages, an upper bound. Neighbours are counted within 0.4 Å of the sum of their covalent radii but not across four-membered rings, and their means are over the atoms. The mean bond length averages each kind of bond's median. The formation energy is from the elements' crystals and molecules, with no correction. The electrons' responses are plain r²SCAN's. The spectrum is of independent electrons on a finer mesh, with the empty bands raised by HSE06's shift. Tauc's line is fitted where α is 100,000 to 400,000 per cm. The index is at 1550 nm, from that spectrum alone. The index leaves out the defects' absorption, below the Tauc gap or under 0.25 eV in r²SCAN. A nearly gapless cell's index can be a fifth from the others'.", "check_against_measurements": {"summary": "Against measurements on chalcogenide films and glasses, this method's mean error, and its root-mean-square error in a change, were: density 3% low and 4% (32 cases, and 1 with no value); Young's modulus 14% low and 20% (32 cases); index 7% high and 11% (18 cases); dielectric constant κ 4% high and 24% (8 cases, and 2 with no value); Tauc gap 22% low and 29% (27 cases). Over amorphous materials of all sorts, they were 1% high and 2% for 50 bond lengths, and 1% high and 13% for 53 coordination numbers. Between like materials the Tauc gap did no better than predicting no change. There were too few cases to judge dielectric constant κ. No formation energy or thermal conductivity was compared.", "properties": {"density": {"bar": "met", "least_change_taken_as_resolved": "10%"}, "Young's modulus": {"bar": "missed, with an error in a change of 20%, against a bar of 13% and 44% for predicting no change", "least_change_taken_as_resolved": "22%"}, "refractive index": {"bar": "missed, with an error in a change of 11%, against a bar of 3.5% and 22% for predicting no change", "least_change_taken_as_resolved": "13%"}, "mean bond length": {"bar": "missed, with an error in a change of 2.7% among films, against a bar of 2% and 22% for predicting no change", "least_change_taken_as_resolved": "4%"}, "mean coordination number": {"bar": "missed, with an error in a change of 13% (15% among films), against a bar of 10% and 69% for predicting no change", "least_change_taken_as_resolved": "17%"}}, "failed": {"Tauc gap, between like materials": "an error in a change of 29%, against a bar of 9% and 24% for predicting no change"}}, "remarks": ["Tauc's line is fitted to the cells' mean r²SCAN spectrum of independent electrons, raised by that much, where α is 100,000 to 400,000 cm⁻¹."], "density_g_per_cm3": {"mean": 3.66, "standard_error": 0.029, "cells": 6}, "youngs_modulus_gpa": {"mean": 19.52, "standard_error": 0.508, "cells": 6}, "refractive_index": {"mean": 2.648, "standard_error": 0.012, "cells": 4}, "static_dielectric_constant": {"mean": 13.525, "standard_error": 0.673, "cells": 4}, "tauc_gap_ev": {"mean": 1.614, "standard_error": 0.084, "cells": 4}, "mean_coordination": {"mean": 2.61, "standard_error": 0.013, "cells": 6}, "mean_bond_length_angstrom": {"mean": 2.398, "standard_error": 0.002, "cells": 6}, "formation_energy_ev_per_atom": {"mean": -0.217, "standard_error": 0.002, "cells": 6}, "neighbours": {"Ge": {"Ge": {"number": 0.111, "median_distance_angstrom": 2.474}, "S": {"number": 3.417, "median_distance_angstrom": 2.241}, "Sb": {"number": 0.231, "median_distance_angstrom": 2.732}}, "S": {"Ge": {"number": 1.06, "median_distance_angstrom": 2.241}, "Sb": {"number": 1.017, "median_distance_angstrom": 2.492}}, "Sb": {"Ge": {"number": 0.174, "median_distance_angstrom": 2.732}, "S": {"number": 2.458, "median_distance_angstrom": 2.492}, "Sb": {"number": 0.403, "median_distance_angstrom": 2.954}}}, "spectrum": {"note": "Near and below the gap it includes the defect states that so fast a quench leaves.", "photon_energy_ev": [0.6, 1.1, 1.6, 2.1, 2.6, 3.1, 3.6, 4.1, 4.6], "epsilon_2": [0.001, 0.521, 0.614, 1.728, 3.013, 4.538, 6.536, 7.991, 8.556]}, "notes_on_the_results": {"remarks": ["HSE06's highest filled and lowest empty levels at Γ, which may be a defect's, lie 0.90, 1.50, 1.57, 0.90 eV apart in the cells. It puts the six levels on each side of the gap 0.45 eV further apart, on average, than r²SCAN does.", "The cells' own indices are 2.665, 2.666, 2.614, 2.648, and those cells' mean density is 3.641 g/cm³."]}, "run_times": ["melt and quench on a learned NEP in LAMMPS, and an anneal on PET-MAD-S 1.6, 6 runs (100 atoms): 1,544 to 1,583 s each on 4 vCPUs (AMD EPYC).", "r²SCAN+rVV10 relaxation in VASP, 6 runs (100 atoms): 411 to 2,154 s each on 16 vCPUs (AMD EPYC).", "r²SCAN response to a field in VASP, 4 runs (100 atoms): 1,035 to 2,242 s each on 16 vCPUs (AMD EPYC).", "r²SCAN+rVV10 force constants in VASP, 4 runs (100 atoms): 276 to 727 s each on 16 vCPUs (AMD EPYC, Intel Xeon).", "r²SCAN+rVV10 elastic constants in VASP, 6 runs (100 atoms): 569 to 1,158 s each on 16 vCPUs (AMD EPYC, Intel Xeon).", "HSE06 levels in VASP, 4 runs (100 atoms): 128 to 219 s each on 16 vCPUs (AMD EPYC, Intel Xeon).", "r²SCAN optical spectrum in VASP, 4 runs (100 atoms): 382 to 724 s each on 16 vCPUs (AMD EPYC)."]}